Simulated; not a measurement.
{"fragment": "SiF3I", "formula": "SiF3I", "face": "ZrSi₂(021)", "about": "Part of a network of reactions for the thermal atomic layer deposition of ZrSi2 on itself. The slab was cut from the crystal at rev-vdW-DF2's lattice (a = 3.698, b = 14.789, c = 3.674 Å), and is 8.9 Å thick, with its lowest 56% of atoms held and Si outermost. In rev-vdW-DF2 it had the lowest surface energy, by only 2.8%, of 36 endings of 9 low-index faces that aren't polar, each in its smallest cell, at chemical potentials midway between those of the film's equilibria with its two neighbouring solids. In rev-vdW-DF2's tests of this slab with Cl, CO and an adatom, a finer k-mesh than the energies' moved an energy of adsorption by up to 0.02 eV (1.3%), a wider cell (where the site was the same) by 0.03 eV (2.3%), and more held layers by 0.10 eV (7.1%), where the percentages are of those energies' mean size. By rev-vdW-DF2's static energies this ending would take up more Si even at the film's Si-poor limit, so a lone fragment here binds to a face that would probably be partly covered.", "method": "Plane-wave PAW DFT. rev-vdW-DF2 made the structures and vibrations, from starts that learned potentials proposed, and r²SCAN+rVV10, optB88-vdW and RPBE are single points on those structures. optB88-vdW is close kin to rev-vdW-DF2, so their agreement shows little, and RPBE has no dispersion, so it binds large fragments too weakly. A star marks what is adsorbed. Each fragment is alone in its cell on a clean face, where a film that grows is crowded and rough. Energies are electronic, with no zero-point energy unless they say so. The slab is Zr18Si36, with its lowest 30 atoms held, in a cell of 0.92 nm² by 27.5 Å, with a dipole correction. Its k-mesh is 2×2 shifted for structures and 3×3 for energies, which are extrapolated from a Gaussian smearing of 0.2 eV. Each energy had a search for lower electronic states. rev-vdW-DF2's also tested for a magnet, and the other methods have spin only where it found one. Free molecules and solids were relaxed in rev-vdW-DF2 too, in cells and meshes of their own, and each method has one cutoff for them and the slab. Atoms count as bonded within 1.22 times the sum of their covalent radii plus 0.1 Å, and hollows of different stacking aren't told apart. Wavenumbers are with the slab held still, so by the reduced mass the stretch of a bond to one of its atoms is too low, by up to about half where that atom is much the lighter.", "search": "The learned potential PET-MAD relaxed 112 starts, which were made by bringing the free molecule down onto the face, so a form that lies behind a barrier isn't among them. It then tried 96 changes to the lowest. Another learned potential relaxed 144 more starts. DFT relaxed 5 of the proposed structures.", "known_errors": ["Against 9 binding energies of H, O and small molecules on Ru, Rh and Ir, derived from measurements, the mean absolute error was 0.33 eV (29% of the mean size) in rev-vdW-DF2, 0.49 (43%) in r²SCAN+rVV10, 0.33 (29%) in optB88-vdW and 0.29 (25%) in RPBE. In rev-vdW-DF2, all of them were too strong. RPBE's error is mostly that of NH₃ and two alkanes, which it binds too weakly or not at all. In rev-vdW-DF2, 7 differences between them of over 0.2 eV (0.61 on average) were 25% off, and 100% had the right sign. So rev-vdW-DF2 missed our pass mark (0.2 eV and 25%, with differences under 50% off and 85% right in sign). Trends between faces are barely tested. No measured case had a halogen, a precursor or a large ligand, or was on Mo or a compound.", "A random 75 early fragments were searched again, about three times as hard and from another seed. In rev-vdW-DF2 that found a state over 0.1 eV lower (3% of a mean formation energy) in 6 of them, by at most 0.8 eV. The larger ones among them had had about 50 to 65 starts on PET-MAD, where later ones have 112."], "adsorption_energy_eV": {"reaction": "SiF3I(g) → SiF3I*", "rev-vdW-DF2": -0.41, "r²SCAN+rVV10": -0.38, "optB88-vdW": -0.46, "RPBE": 0.21, "range": "0.67 eV, 184% of their mean size (0.08 eV without RPBE)", "signs": "differ, but only by RPBE's"}, "formation_energy_eV": {"reaction": "3 HF(g) + SiH4(g) + HI(g) → SiF3I* + 4 H2(g)", "rev-vdW-DF2": -4.83, "r²SCAN+rVV10": -5.11, "optB88-vdW": -5.06, "RPBE": -3.77, "range": "1.34 eV, 29% of their mean size (0.28 eV without RPBE)", "signs": "agree"}, "desorption": {"about": "Whole, by detailed balance with an ideal gas, assuming that every collision sticks with no barrier, on 15 sites a nm². It may react sooner. The adsorbate's atoms vibrate harmonically on a rigid slab, with imaginary modes and those under 50 cm⁻¹ raised to that, which understates the entropy of what is loosely bound.", "°C": [200, 300, 400], "rev-vdW-DF2_zero_point_change_on_adsorbing_eV": 0.01, "free_energy_of_adsorption_at_10_Pa_eV": {"rev-vdW-DF2": [0.8, 1.04, 1.28], "r²SCAN+rVV10": [0.83, 1.07, 1.31], "optB88-vdW": [0.75, 0.98, 1.22]}, "log10_rate_constant_per_s": {"rev-vdW-DF2": [12.3, 12.9, 13.2], "r²SCAN+rVV10": [12.6, 13.1, 13.4], "optB88-vdW": [11.7, 12.4, 12.8], "range": [0.9, 0.7, 0.6]}, "unbound_at_this_structure_or_too_weakly_bound_for_a_rate_in": ["RPBE"]}, "in_rev-vdW-DF2": {"bonded": "I to 1 Zr", "bonds_to_the_slab_Å": {"I5–Zr(s)": [3.2]}, "own_bonds_Å": {"F1–Si2": 1.59, "Si2–F3": 1.59, "Si2–F4": 1.58, "Si2–I5": 2.48}, "bader_charge_e": -0.09, "bader_charges_e": {"F1": -0.85, "Si2": 2.8, "F3": -0.85, "F4": -0.84, "I5": -0.36}, "work_function_eV": {"clean": 4.95, "with_it": 4.9}, "d_band_centre_of_the_bonded_atoms_when_clean_eV": 1.3, "largest_move_of_a_slab_atom_Å": 0.13, "wavenumbers_cm-1": "12 24 26 39 42 60 152 155 185 295 296 426 793 928 938", "poses_and_their_eV_above_it_on_the_structures_mesh": [["I to 1 Zr", 0.0], ["I to 1 Zr", 0.08], ["no bond to the slab", 0.08]], "structure_Å": "F1 0.00 0.00 3.31; Si2 1.48 0.51 3.61; F3 1.51 2.08 3.38; F4 1.80 0.22 5.14; I5 3.12 -0.64 2.14; Zr(s) 2.45 -0.20 -0.97"}, "run_times": ["a search for a fragment's poses with the learned potential PET-MAD (59 atoms): 462 s on 16 vCPUs (Intel Xeon).", "relaxations with a learned potential, and not DFT (59 atoms): 19 s on one shared H100.", "rev-vdW-DF2 relaxation of a slab, 6 runs (54 to 59 atoms): 18 to 103 s each on 16 vCPUs (AMD EPYC, Intel Xeon).", "rev-vdW-DF2 single point on a slab, with a search for lower electronic states, 4 runs (54 to 59 atoms): 10 to 330 s each on 16 vCPUs (AMD EPYC, Intel Xeon).", "r²SCAN+rVV10 single point on a slab, with a search for lower electronic states, 2 runs (54 to 59 atoms): 76 to 227 s each on 16 vCPUs (AMD EPYC, Intel Xeon).", "optB88-vdW single point on a slab, with a search for lower electronic states, 2 runs (54 to 59 atoms): 26 to 75 s each on 16 vCPUs (AMD EPYC, Intel Xeon).", "RPBE single point on a slab, with a search for lower electronic states, 2 runs (54 to 59 atoms): 30 to 42 s each on 16 vCPUs (Intel Xeon).", "rev-vdW-DF2 force constants of an adsorbate by finite differences in the DFT code (59 atoms): 403 s on 16 vCPUs (Intel Xeon)."]}